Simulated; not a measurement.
{"formula": "CoIr3", "space_group": "P-6m2", "property": "orbital make-up of the electronic states", "method": {"name": "r²SCAN, with Löwdin's projections of the states", "program": "our DFT code", "known_error": "In our tests on 61 crystals, our DFT code and VASP agreed within 0.05 eV on a centre and 1 point on a share nine times in ten, but another choice of orbitals often changes a share by 10 to 60% of itself, and typically moves a centre by 0.1 eV, or by 0.3 for an early metal's d and 0.7 for a metal's p."}, "notes": ["Our DFT code projects the states on free atoms' orbitals, made orthogonal by Löwdin's method, and our own script averages over energy, so counts and shares are approximate.", "A shell's centre is the mean energy of the middle 80% of its filled states, over all its element's atoms, and its marks are the means around their 10% and 90% points. Its count includes its share of the bonds, so a formally empty shell has one too.", "Energies are from the Fermi level, and states are counted down to −12 eV. A shell may have gaps between its marks, so its centre is a mean and needn't be a level. Weight in a distant band can pull a mark far out, and the centre too.", "Densities of states are of both spins, and are converged to about 5%, except beside narrow peaks and in dips. Those at the Fermi level are averaged over about 0.1 eV, so beside a steep edge they take in its tail.", "The rest of the states lies in shells that aren't named, such as most elements' outer s, or in no orbital, as between the atoms. Most metals' empty p shells aren't projected on, so their neighbours' counts and shares take in part of that weight.", "These states are calculated without spin–orbit coupling, which would split Ir 5d.", "The remaining notes are on the crystal's structure and ground state.", "r²SCAN puts the magnetic metals Cr, Fe and Co too low in energy beside many of their compounds, so one that has been made can seem unstable, most of all where that element is among its competing phases.", "r²SCAN can give a metal moments that are too large, or that the real one lacks, and can choose the wrong order."], "caution": "The crystal's structure or ground state is in some doubt; see the notes after the results.", "values": {"filled_shells": {"Co 3d": {"electrons_per_atom": 7.6, "centre_eV": -2.87, "lower_mark_eV": -5.1, "upper_mark_eV": -0.8}, "Ir 5d": {"electrons_per_atom": 7.9, "centre_eV": -3.94, "lower_mark_eV": -6.9, "upper_mark_eV": -0.9}}, "states_at_the_fermi_level_per_eV_per_atom": 0.91, "mean_states_per_eV_per_atom_in_ranges_from_the_fermi_level": {"−1.5 to 0 eV": 1.0, "−0.3 to 0 eV": 0.97, "0 to 0.3 eV": 0.96, "0 to 1.5 eV": 1.11}, "shares_at_the_fermi_level_percent": {"Ir 5d": 71, "Co 3d": 23, "the rest": 6}, "states_at_the_fermi_level_per_eV_per_atom_of_its_element": {"Co 3d": 0.82, "Ir 5d": 0.86}}, "structure": {"cell": {"a": 2.7, "c": 8.592}, "sites": [["Co", "1a", 0, 0, 0], ["Ir", "1b", 0, 0, 0.5], ["Ir", "2h", "1/3", "2/3", 0.2393]], "relaxed_in": "r²SCAN", "starting_structure": "a calculated one from the Alexandria database"}, "ground_state": {"method": "r²SCAN", "program": "our DFT code", "energy_above_hull_meV_per_atom": 48, "magnetic_order": "antiferromagnetic", "kind_of_order_is_decided_in_this_method": false}, "notes_on_the_results": {"notes": ["Within 1.5 eV of the Fermi level the density of states, per eV and atom and averaged over about 0.1 eV, is highest (1.64) at +0.85 eV. Within 1.5 eV of the Fermi level it is lowest (0.39) at the upper end of that range.", "The remaining notes are on the crystal's structure and ground state.", "Another structure of this formula, one built by analogy with a form of NiIr₃, in space group I4/mmm, lies 45 meV per atom below the crystal.", "The magnetic order is undecided, since the lowest states are too close to rank with confidence."]}, "run_times": {"this_property": ["Our DFT code, r²SCAN single point with density of states (8 atoms, 675 k-points, 3,136-point k-mesh for the density of states, spin-polarised): 29 s on 16 vCPUs (AMD EPYC)."]}}